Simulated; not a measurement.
{"series": "F atoms in place of O in amorphous InGaZnO₄", "what_changes": "the rate at which its melt was cooled, of whose effect the cells' later ageing undoes a part", "about": "These values are gathered from the members' own records, and the series may have further members that aren't given here. A pair of members is compared in the methods that have both. The methods disagree on it if two put it in opposite orders, each by more than any stated margin, and it's otherwise too close to tell if one is within that margin. Signs are counted likewise. A percentage is null where the mean size is within the margin. Agreement between methods doesn't show that they're right.", "quantities": [{"quantity": "the mean over sites of the barrier of the lowest hop found at charge +1 (F moves to another place), in eV", "methods_and_checks": ["Plane-wave PAW DFT in our DFT code, in periodic amorphous cells of about 72 metal atoms that a learned potential quenched and r²SCAN relaxed. r²SCAN found the structures, and the hybrids are single points there. DD-PBE0 has 1/ε∞ of exact exchange, and HISS is a double range-separated hybrid. Each site is an O that was chosen at random, apart from its cell's others. \"HSE06, relaxed\" is no single point, but has each structure converged again in HSE06. At each charge DFT relaxed starting structures about the site. Where a first round of those gave a form of the wanted sort, with an even number of electrons, a learned potential proposed more. The lowest form of that sort was taken, which needn't be the lowest in the cell. Where hops were searched, it then settled, step by step, into any lower minimum that it reaches with its charge kept, either over less than 0.2 eV or, if that minimum is no hop away, by a way no higher than its lowest hop. The film wasn't annealed about it. At +1 it's the ion F⁻ at the chosen O's site, or within 2.5 Å of it. At −1, r²SCAN searched for a form that traps two further electrons on metals, of which one lies within 4.2 Å of that site or of the ion. Where there is none, or the level (+1/−1) lies over the conduction edge, it's a shallow donor as far as this search shows, and any such trap is at most metastable. Its starts had the ion at or beside its site, so that form and level are for an ion that has had no time to diffuse away. Parting into a neutral vacancy and a distant ion is often lower, and is estimated apart, where both were calculated. That adds the vacancy's formation energy to that of the added ion that is its cell's lowest in r²SCAN, with no interaction or barrier. Charge 0 wasn't searched, since all three traps of one electron that we tested gave it to the band in a larger cell. A hop moves the defect by over 1.5 Å, or changes which anions are bonded to each other. It keeps its charge all the way, and in r²SCAN has a barrier back of at least 0.15 eV. Ways on which the charge leaves for a band weren't aimed at, and don't count. A move of under 2.5 Å counts only if the ion both loses a metal and gains one. Changing places with an O was hardly searched. A hop may only cross the void that it's in, and leaving that can take several times as much, so the lowest doesn't show how mobile it is. Its hops were aimed at places between the film's atoms. Most leave its own site vacant, though an O may move in. Those by way of a second vacancy, which may be far lower, weren't searched. A hop's barrier is r²SCAN's highest saddle over the start, with no zero-point energy or correction for images. Where it has several, those within 0.1 eV of that one were tested too, and some lower ones, as where its prefactor is large. Its rate adds the waiting time over any of them that lengthens the wait by a quarter or more in some method. An untested one may still be the slowest. A rate is along that one way, and counts no time in any minimum but the start. A hop's end may fall further. A single hop may be undone, so these aren't the activation energies of diffusion. A hop is a site's lowest of its sort in r²SCAN, even where the defect would sooner ionise. A site has no value where none of that sort was converged, and may have none where its search suggests a lower one, so those that have one needn't be typical. Nor has it one in a method in which the hop is shallow, with a filled level at its start or a counted saddle over the conduction edge or within 0.3 eV of it. Of a site's hops that end with the same sort of bonds among anions, only the lowest counts, and none does where a lower way was left unjoined. Two sites that lead to one form and hop count once. The methods share their sites, so they can agree on a difference that is only the sites' scatter. At 14 sites of seven such defects in two compositions, r²SCAN's search was repeated with about twice the starts and paths. Two, of F and Cl in an O's place, found lower starts and hadn't ended. Of the others' 14 lowest barriers, eight stayed within 0.05 eV, and six fell, by 3 to 23%, so a lower hop is often missed. Converged again in cells four times as large, in r²SCAN at the lower cutoff, 13 barriers moved by 0.06 eV (root mean square; 4% of their mean), and one of them by about 20%. Another, which moves 26 atoms, didn't converge there. At the same structures, 94 r²SCAN barriers, none of them O₂'s, differed in VASP by 0.05 eV (root mean square; 4% of their mean), and the oxide ion's by 9%. Against the RPA at the same structures, 131 barriers of F, Cl, N₂ and the oxide ion differed by 8% in r²SCAN, 4% in HSE06, 5% in DD-PBE0 and 14% in HISS (root mean squares, over their mean of 1.3 eV). These defects' prefactors weren't tested, and nor was the harmonic approximation. We know of no measured barrier or rate that is surely this defect's, so these values are unchecked."], "members": [{"member": "cooled at 3 K/ps", "note": "Over 14 of 16 sites, with a standard error of about 0.19.", "r²SCAN": 1.61, "HSE06": 1.63, "DD-PBE0": 1.65, "HISS": 1.72, "HSE06, relaxed": 1.63}, {"member": "cooled at 10 K/ps", "note": "Over 26 of 32 sites, with a standard error of about 0.10.", "r²SCAN": 1.76, "HSE06": 1.8, "DD-PBE0": 1.81, "HISS": 1.89, "HSE06, relaxed": 1.79}, {"member": "cooled at 270 K/ps", "note": "Over 14 of 16 sites, with a standard error of about 0.16.", "r²SCAN": 1.29, "HSE06": 1.31, "DD-PBE0": 1.33, "HISS": 1.39, "HSE06, relaxed": 1.32}], "agreement": {"margin": 0.27, "all methods": {"on_each_member's_sign": {"agree": 3, "disagree": 0}, "on_each_pair's_order": {"agree": 2, "disagree": 0, "too_close_to_tell": 1}}, "HSE06 against r²SCAN": {"on_each_member's_sign": {"agree": 3, "disagree": 0}, "on_each_pair's_order": {"agree": 2, "disagree": 0, "too_close_to_tell": 1}, "mean_difference": 0.0267, "mean_absolute_difference_as_percent_of_the_mean_size": 1.7, "mean_absolute_difference_in_changes_between_members_as_percent_of_their_mean_size": 4.3}, "DD-PBE0 against r²SCAN": {"on_each_member's_sign": {"agree": 3, "disagree": 0}, "on_each_pair's_order": {"agree": 2, "disagree": 0, "too_close_to_tell": 1}, "mean_difference": 0.0433, "mean_absolute_difference_as_percent_of_the_mean_size": 2.8, "mean_absolute_difference_in_changes_between_members_as_percent_of_their_mean_size": 2.1}, "HISS against r²SCAN": {"on_each_member's_sign": {"agree": 3, "disagree": 0}, "on_each_pair's_order": {"agree": 2, "disagree": 0, "too_close_to_tell": 1}, "mean_difference": 0.113, "mean_absolute_difference_as_percent_of_the_mean_size": 7.3, "mean_absolute_difference_in_changes_between_members_as_percent_of_their_mean_size": 6.4}, "HSE06, relaxed against r²SCAN": {"on_each_member's_sign": {"agree": 3, "disagree": 0}, "on_each_pair's_order": {"agree": 2, "disagree": 0, "too_close_to_tell": 1}, "mean_difference": 0.0267, "mean_absolute_difference_as_percent_of_the_mean_size": 1.7, "mean_absolute_difference_in_changes_between_members_as_percent_of_their_mean_size": 2.1}}}, {"quantity": "the mean over sites of log10 of the rate per second of the lowest hop found at charge +1 (F moves to another place), at 400 °C", "methods_and_checks": ["Plane-wave PAW DFT in our DFT code, in periodic amorphous cells of about 72 metal atoms that a learned potential quenched and r²SCAN relaxed. r²SCAN found the structures, and the hybrids are single points there. DD-PBE0 has 1/ε∞ of exact exchange, and HISS is a double range-separated hybrid. Each site is an O that was chosen at random, apart from its cell's others. \"HSE06, relaxed\" is no single point, but has each structure converged again in HSE06. At each charge DFT relaxed starting structures about the site. Where a first round of those gave a form of the wanted sort, with an even number of electrons, a learned potential proposed more. The lowest form of that sort was taken, which needn't be the lowest in the cell. Where hops were searched, it then settled, step by step, into any lower minimum that it reaches with its charge kept, either over less than 0.2 eV or, if that minimum is no hop away, by a way no higher than its lowest hop. The film wasn't annealed about it. At +1 it's the ion F⁻ at the chosen O's site, or within 2.5 Å of it. At −1, r²SCAN searched for a form that traps two further electrons on metals, of which one lies within 4.2 Å of that site or of the ion. Where there is none, or the level (+1/−1) lies over the conduction edge, it's a shallow donor as far as this search shows, and any such trap is at most metastable. Its starts had the ion at or beside its site, so that form and level are for an ion that has had no time to diffuse away. Parting into a neutral vacancy and a distant ion is often lower, and is estimated apart, where both were calculated. That adds the vacancy's formation energy to that of the added ion that is its cell's lowest in r²SCAN, with no interaction or barrier. Charge 0 wasn't searched, since all three traps of one electron that we tested gave it to the band in a larger cell. A hop moves the defect by over 1.5 Å, or changes which anions are bonded to each other. It keeps its charge all the way, and in r²SCAN has a barrier back of at least 0.15 eV. Ways on which the charge leaves for a band weren't aimed at, and don't count. A move of under 2.5 Å counts only if the ion both loses a metal and gains one. Changing places with an O was hardly searched. A hop may only cross the void that it's in, and leaving that can take several times as much, so the lowest doesn't show how mobile it is. Its hops were aimed at places between the film's atoms. Most leave its own site vacant, though an O may move in. Those by way of a second vacancy, which may be far lower, weren't searched. A hop's barrier is r²SCAN's highest saddle over the start, with no zero-point energy or correction for images. Where it has several, those within 0.1 eV of that one were tested too, and some lower ones, as where its prefactor is large. Its rate adds the waiting time over any of them that lengthens the wait by a quarter or more in some method. An untested one may still be the slowest. A rate is along that one way, and counts no time in any minimum but the start. A hop's end may fall further. A single hop may be undone, so these aren't the activation energies of diffusion. A hop is a site's lowest of its sort in r²SCAN, even where the defect would sooner ionise. A site has no value where none of that sort was converged, and may have none where its search suggests a lower one, so those that have one needn't be typical. Nor has it one in a method in which the hop is shallow, with a filled level at its start or a counted saddle over the conduction edge or within 0.3 eV of it. Of a site's hops that end with the same sort of bonds among anions, only the lowest counts, and none does where a lower way was left unjoined. Rates are from harmonic transition-state theory with quantum modes and no thermal expansion, times Skodje and Truhlar's tunnelling factor for a parabolic barrier. A prefactor is one saddle's rate divided by exp(−barrier/kT), so it includes the zero-point energy, which the barrier leaves out. Every method's rate has r²SCAN's prefactor, in which any other mode within 15 cm⁻¹ of zero counts as 15. Two sites that lead to one form and hop count once. The methods share their sites, so they can agree on a difference that is only the sites' scatter. At 14 sites of seven such defects in two compositions, r²SCAN's search was repeated with about twice the starts and paths. Two, of F and Cl in an O's place, found lower starts and hadn't ended. Of the others' 14 lowest barriers, eight stayed within 0.05 eV, and six fell, by 3 to 23%, so a lower hop is often missed. Converged again in cells four times as large, in r²SCAN at the lower cutoff, 13 barriers moved by 0.06 eV (root mean square; 4% of their mean), and one of them by about 20%. Another, which moves 26 atoms, didn't converge there. At the same structures, 94 r²SCAN barriers, none of them O₂'s, differed in VASP by 0.05 eV (root mean square; 4% of their mean), and the oxide ion's by 9%. Against the RPA at the same structures, 131 barriers of F, Cl, N₂ and the oxide ion differed by 8% in r²SCAN, 4% in HSE06, 5% in DD-PBE0 and 14% in HISS (root mean squares, over their mean of 1.3 eV). These defects' prefactors weren't tested, and nor was the harmonic approximation. We know of no measured barrier or rate that is surely this defect's, so these values are unchecked."], "members": [{"member": "cooled at 3 K/ps", "note": "Over 14 of 16 sites, with a standard error of about 1.43.", "r²SCAN": 1.4, "HSE06": 1.2, "DD-PBE0": 1.1, "HISS": 0.6, "HSE06, relaxed": 1.3}, {"member": "cooled at 10 K/ps", "note": "Over 25 of 32 sites, with a standard error of about 0.78. Those that have it needn't be typical.", "r²SCAN": 0.3, "HSE06": 0.1, "DD-PBE0": -0.1, "HISS": -0.7, "HSE06, relaxed": 0.1}, {"member": "cooled at 270 K/ps", "note": "Over 14 of 16 sites, with a standard error of about 1.12. At 1 of the 16 sites the hop is too fast for the theory in some method, and the mean takes its formula's rate all the same, up to kT/h.", "r²SCAN": 3.6, "HSE06": 3.3, "DD-PBE0": 3.2, "HISS": 2.7, "HSE06, relaxed": 3.3}], "agreement": {"margin": 2.03, "all methods": {"on_each_member's_sign": {"agree": 1, "disagree": 0, "too_close_to_tell": 2}, "on_each_pair's_order": {"agree": 1, "disagree": 0, "too_close_to_tell": 2}}, "HSE06 against r²SCAN": {"on_each_member's_sign": {"agree": 1, "disagree": 0, "too_close_to_tell": 2}, "on_each_pair's_order": {"agree": 2, "disagree": 0, "too_close_to_tell": 1}, "mean_difference": -0.233, "mean_absolute_difference_as_percent_of_the_mean_size": null, "mean_absolute_difference_in_changes_between_members_as_percent_of_their_mean_size": 3.0}, "DD-PBE0 against r²SCAN": {"on_each_member's_sign": {"agree": 1, "disagree": 0, "too_close_to_tell": 2}, "on_each_pair's_order": {"agree": 2, "disagree": 0, "too_close_to_tell": 1}, "mean_difference": -0.367, "mean_absolute_difference_as_percent_of_the_mean_size": null, "mean_absolute_difference_in_changes_between_members_as_percent_of_their_mean_size": 3.0}, "HISS against r²SCAN": {"on_each_member's_sign": {"agree": 1, "disagree": 0, "too_close_to_tell": 2}, "on_each_pair's_order": {"agree": 2, "disagree": 0, "too_close_to_tell": 1}, "mean_difference": -0.9, "mean_absolute_difference_as_percent_of_the_mean_size": null, "mean_absolute_difference_in_changes_between_members_as_percent_of_their_mean_size": 6.1}, "HSE06, relaxed against r²SCAN": {"on_each_member's_sign": {"agree": 1, "disagree": 0, "too_close_to_tell": 2}, "on_each_pair's_order": {"agree": 1, "disagree": 0, "too_close_to_tell": 2}, "mean_difference": -0.2, "mean_absolute_difference_as_percent_of_the_mean_size": null, "mean_absolute_difference_in_changes_between_members_as_percent_of_their_mean_size": 6.1}}}, {"quantity": "the mean over sites of the level (+1/−1) from the conduction edge, in eV", "methods_and_checks": ["Plane-wave PAW DFT in our DFT code, in periodic amorphous cells of about 72 metal atoms that a learned potential quenched and r²SCAN relaxed. r²SCAN found the structures, and the hybrids are single points there. DD-PBE0 has 1/ε∞ of exact exchange, and HISS is a double range-separated hybrid. Each site is an O that was chosen at random, apart from its cell's others. \"HSE06, relaxed\" is no single point, but has each structure converged again in HSE06. At each charge DFT relaxed starting structures about the site. Where a first round of those gave a form of the wanted sort, with an even number of electrons, a learned potential proposed more. The lowest form of that sort was taken, which needn't be the lowest in the cell. Where hops were searched, it then settled, step by step, into any lower minimum that it reaches with its charge kept, either over less than 0.2 eV or, if that minimum is no hop away, by a way no higher than its lowest hop. The film wasn't annealed about it. At +1 it's the ion F⁻ at the chosen O's site, or within 2.5 Å of it. At −1, r²SCAN searched for a form that traps two further electrons on metals, of which one lies within 4.2 Å of that site or of the ion. Where there is none, or the level (+1/−1) lies over the conduction edge, it's a shallow donor as far as this search shows, and any such trap is at most metastable. Its starts had the ion at or beside its site, so that form and level are for an ion that has had no time to diffuse away. Parting into a neutral vacancy and a distant ion is often lower, and is estimated apart, where both were calculated. That adds the vacancy's formation energy to that of the added ion that is its cell's lowest in r²SCAN, with no interaction or barrier. Charge 0 wasn't searched, since all three traps of one electron that we tested gave it to the band in a larger cell. A formation energy has the Fermi level at the same method's conduction edge, counts F from ½F₂ and O from ½O₂ at rest, and has Kumagai and Oba's correction for a charge's images. A level (q/q′) is the Fermi level at which those charges' lowest forms tie. Unless they say otherwise, levels are counted from the same method's conduction edge in the perfect cell, with its atoms at rest, so a positive one is in the band. The valence edge is that cell's highest filled level, and a level under it means that the holes would rather be in the band. Two charges' forms may lie at different places, and what is calculated from both then includes the energy of that move. A site that has no such form, as one that traps nothing, has no value. Two sites that lead to one form count once. The methods share their sites, so they can agree on a difference that is only the sites' scatter. At 30 sites of ten such defects in three compositions, r²SCAN's search was repeated with up to twice the starts and other random shakes. Of their 55 forms, 51 kept their energy within 0.05 eV. The other four differed by 0.3 to 0.5 eV (20 to 35% of r²SCAN's mean gap), two each way, so a search can miss a lower form. The two that fell were among the five traps beside F or Cl, so the level (+1/−1) may well be too high, there by 0.15 eV. In cells four times as large, relaxed again in r²SCAN at the lower cutoff and with no new search, 55 formation energies moved by 0.13 eV, and 39 levels by 0.12 (root mean squares; both about 9% of that gap). Those of charged added O, of two holes and of two trapped electrons moved by up to 0.5. At the same structures, 16 r²SCAN levels differed in VASP by 0.04 eV, and 47 formation energies by 0.08 (root mean squares; 3 and 6% of that gap). From each method's conduction edge, 27 two-electron levels of added O, and of N, F or Cl in an O's place, lay on average 0.60 eV higher in r²SCAN than in the RPA with G₀W₀'s edge, and 0.42 higher in HSE06 (20 and 14% of G₀W₀'s gap). DD-PBE0's and HISS's differed from the RPA's by 2 and 4% of it (root mean squares). No energy or level of this defect in an amorphous film was compared with a measurement, so those and their trends with composition are unchecked. In crystals, the enthalpies of making ZnF₂ and GaF₃ from their metals' oxides and F₂, with O₂ given off, were compared with measured ones, at 298 K and with r²SCAN's harmonic modes. HSE06's were 2.5% off (0.05 eV for each F; a root mean square), within our bar of 0.2 eV, r²SCAN's and DD-PBE0's 3%, and HISS's 6%. In crystalline In₂O₃ and ZnO, r²SCAN's search found no form that traps further electrons. That agrees with measured films of In₂O₃ and (Mg,Zn)O, in which F is a shallow donor, though most of their F gives no carrier. HSE06's gap of amorphous InGaZnO₄ is 21% under measured ones, and DD-PBE0's and HISS's are 8 to 9% over."], "members": [{"member": "cooled at 3 K/ps", "note": "Over 15 of 16 sites, with a standard error of about 0.06. It leaves out the 1 at which r²SCAN found no trap. At 6 of the 15 the trap is shallow in r²SCAN, and a larger cell may not hold it. Hops were searched at 16 sites, which lets a form settle lower.", "r²SCAN": 0.94, "HSE06": 0.74, "DD-PBE0": 0.35, "HISS": 0.45, "HSE06, relaxed": 0.71}, {"member": "cooled at 10 K/ps", "note": "Over 28 of 32 sites, with a standard error of about 0.07. It leaves out the 1 at which r²SCAN found no trap. At 18 of the 28 the trap is shallow in r²SCAN, and a larger cell may not hold it. Hops were searched at 32 sites, which lets a form settle lower.", "r²SCAN": 1.0, "HSE06": 0.83, "DD-PBE0": 0.45, "HISS": 0.59, "HSE06, relaxed": 0.79}, {"member": "cooled at 270 K/ps", "note": "Over 14 of 16 sites, with a standard error of about 0.06. At 11 of the 14 the trap is shallow in r²SCAN, and a larger cell may not hold it. Hops were searched at 16 sites, which lets a form settle lower.", "r²SCAN": 0.82, "HSE06": 0.63, "DD-PBE0": 0.24, "HISS": 0.37, "HSE06, relaxed": 0.59}], "agreement": {"margin": 0.1, "all methods": {"on_each_member's_sign": {"agree": 3, "disagree": 0}, "on_each_pair's_order": {"agree": 1, "disagree": 0, "too_close_to_tell": 2}}, "HSE06 against r²SCAN": {"on_each_member's_sign": {"agree": 3, "disagree": 0}, "on_each_pair's_order": {"agree": 2, "disagree": 0, "too_close_to_tell": 1}, "mean_difference": -0.187, "mean_absolute_difference_as_percent_of_the_mean_size": 20.3, "mean_absolute_difference_in_changes_between_members_as_percent_of_their_mean_size": 16.7}, "DD-PBE0 against r²SCAN": {"on_each_member's_sign": {"agree": 3, "disagree": 0}, "on_each_pair's_order": {"agree": 2, "disagree": 0, "too_close_to_tell": 1}, "mean_difference": -0.573, "mean_absolute_difference_as_percent_of_the_mean_size": 62.3, "mean_absolute_difference_in_changes_between_members_as_percent_of_their_mean_size": 22.2}, "HISS against r²SCAN": {"on_each_member's_sign": {"agree": 3, "disagree": 0}, "on_each_pair's_order": {"agree": 1, "disagree": 0, "too_close_to_tell": 2}, "mean_difference": -0.45, "mean_absolute_difference_as_percent_of_the_mean_size": 48.9, "mean_absolute_difference_in_changes_between_members_as_percent_of_their_mean_size": 44.4}, "HSE06, relaxed against r²SCAN": {"on_each_member's_sign": {"agree": 3, "disagree": 0}, "on_each_pair's_order": {"agree": 2, "disagree": 0, "too_close_to_tell": 1}, "mean_difference": -0.223, "mean_absolute_difference_as_percent_of_the_mean_size": 24.3, "mean_absolute_difference_in_changes_between_members_as_percent_of_their_mean_size": 11.1}}}, {"quantity": "the mean over sites of the formation energy at charge +1, in eV", "methods_and_checks": ["Plane-wave PAW DFT in our DFT code, in periodic amorphous cells of about 72 metal atoms that a learned potential quenched and r²SCAN relaxed. r²SCAN found the structures, and the hybrids are single points there. DD-PBE0 has 1/ε∞ of exact exchange, and HISS is a double range-separated hybrid. Each site is an O that was chosen at random, apart from its cell's others. \"HSE06, relaxed\" is no single point, but has each structure converged again in HSE06. At each charge DFT relaxed starting structures about the site. Where a first round of those gave a form of the wanted sort, with an even number of electrons, a learned potential proposed more. The lowest form of that sort was taken, which needn't be the lowest in the cell. Where hops were searched, it then settled, step by step, into any lower minimum that it reaches with its charge kept, either over less than 0.2 eV or, if that minimum is no hop away, by a way no higher than its lowest hop. The film wasn't annealed about it. At +1 it's the ion F⁻ at the chosen O's site, or within 2.5 Å of it. At −1, r²SCAN searched for a form that traps two further electrons on metals, of which one lies within 4.2 Å of that site or of the ion. Where there is none, or the level (+1/−1) lies over the conduction edge, it's a shallow donor as far as this search shows, and any such trap is at most metastable. Its starts had the ion at or beside its site, so that form and level are for an ion that has had no time to diffuse away. Parting into a neutral vacancy and a distant ion is often lower, and is estimated apart, where both were calculated. That adds the vacancy's formation energy to that of the added ion that is its cell's lowest in r²SCAN, with no interaction or barrier. Charge 0 wasn't searched, since all three traps of one electron that we tested gave it to the band in a larger cell. A formation energy has the Fermi level at the same method's conduction edge, counts F from ½F₂ and O from ½O₂ at rest, and has Kumagai and Oba's correction for a charge's images. A level (q/q′) is the Fermi level at which those charges' lowest forms tie. Unless they say otherwise, levels are counted from the same method's conduction edge in the perfect cell, with its atoms at rest, so a positive one is in the band. The valence edge is that cell's highest filled level, and a level under it means that the holes would rather be in the band. Two charges' forms may lie at different places, and what is calculated from both then includes the energy of that move. A site that has no such form, as one that traps nothing, has no value. Two sites that lead to one form count once. The methods share their sites, so they can agree on a difference that is only the sites' scatter. At 30 sites of ten such defects in three compositions, r²SCAN's search was repeated with up to twice the starts and other random shakes. Of their 55 forms, 51 kept their energy within 0.05 eV. The other four differed by 0.3 to 0.5 eV (20 to 35% of r²SCAN's mean gap), two each way, so a search can miss a lower form. The two that fell were among the five traps beside F or Cl, so the level (+1/−1) may well be too high, there by 0.15 eV. In cells four times as large, relaxed again in r²SCAN at the lower cutoff and with no new search, 55 formation energies moved by 0.13 eV, and 39 levels by 0.12 (root mean squares; both about 9% of that gap). Those of charged added O, of two holes and of two trapped electrons moved by up to 0.5. At the same structures, 16 r²SCAN levels differed in VASP by 0.04 eV, and 47 formation energies by 0.08 (root mean squares; 3 and 6% of that gap). From each method's conduction edge, 27 two-electron levels of added O, and of N, F or Cl in an O's place, lay on average 0.60 eV higher in r²SCAN than in the RPA with G₀W₀'s edge, and 0.42 higher in HSE06 (20 and 14% of G₀W₀'s gap). DD-PBE0's and HISS's differed from the RPA's by 2 and 4% of it (root mean squares). No energy or level of this defect in an amorphous film was compared with a measurement, so those and their trends with composition are unchecked. In crystals, the enthalpies of making ZnF₂ and GaF₃ from their metals' oxides and F₂, with O₂ given off, were compared with measured ones, at 298 K and with r²SCAN's harmonic modes. HSE06's were 2.5% off (0.05 eV for each F; a root mean square), within our bar of 0.2 eV, r²SCAN's and DD-PBE0's 3%, and HISS's 6%. In crystalline In₂O₃ and ZnO, r²SCAN's search found no form that traps further electrons. That agrees with measured films of In₂O₃ and (Mg,Zn)O, in which F is a shallow donor, though most of their F gives no carrier. HSE06's gap of amorphous InGaZnO₄ is 21% under measured ones, and DD-PBE0's and HISS's are 8 to 9% over."], "members": [{"member": "cooled at 3 K/ps", "note": "Over 16 of 16 sites, with a standard error of about 0.11. At 1 of the 16 sites r²SCAN found no trap for further electrons at the defect. Hops were searched at 16 sites, which lets a form settle lower.", "r²SCAN": -1.0, "HSE06": -0.76, "DD-PBE0": -0.37, "HISS": -0.39, "HSE06, relaxed": -0.72}, {"member": "cooled at 10 K/ps", "note": "Over 30 of 32 sites, with a standard error of about 0.06. At 1 of the 32 sites r²SCAN found no trap for further electrons at the defect. Hops were searched at 32 sites, which lets a form settle lower.", "r²SCAN": -1.09, "HSE06": -0.87, "DD-PBE0": -0.48, "HISS": -0.53, "HSE06, relaxed": -0.83}, {"member": "cooled at 270 K/ps", "note": "Over 15 of 16 sites, with a standard error of about 0.10. Hops were searched at 16 sites, which lets a form settle lower.", "r²SCAN": -1.11, "HSE06": -0.88, "DD-PBE0": -0.48, "HISS": -0.53, "HSE06, relaxed": -0.86}], "agreement": {"margin": 0.15, "all methods": {"on_each_member's_sign": {"agree": 3, "disagree": 0}, "on_each_pair's_order": {"agree": 0, "disagree": 0, "too_close_to_tell": 3}}, "HSE06 against r²SCAN": {"on_each_member's_sign": {"agree": 3, "disagree": 0}, "on_each_pair's_order": {"agree": 0, "disagree": 0, "too_close_to_tell": 3}, "mean_difference": 0.23, "mean_absolute_difference_as_percent_of_the_mean_size": 21.6, "mean_absolute_difference_in_changes_between_members_as_percent_of_their_mean_size": null}, "DD-PBE0 against r²SCAN": {"on_each_member's_sign": {"agree": 3, "disagree": 0}, "on_each_pair's_order": {"agree": 0, "disagree": 0, "too_close_to_tell": 3}, "mean_difference": 0.623, "mean_absolute_difference_as_percent_of_the_mean_size": 58.4, "mean_absolute_difference_in_changes_between_members_as_percent_of_their_mean_size": null}, "HISS against r²SCAN": {"on_each_member's_sign": {"agree": 3, "disagree": 0}, "on_each_pair's_order": {"agree": 0, "disagree": 0, "too_close_to_tell": 3}, "mean_difference": 0.583, "mean_absolute_difference_as_percent_of_the_mean_size": 54.7, "mean_absolute_difference_in_changes_between_members_as_percent_of_their_mean_size": null}, "HSE06, relaxed against r²SCAN": {"on_each_member's_sign": {"agree": 3, "disagree": 0}, "on_each_pair's_order": {"agree": 0, "disagree": 0, "too_close_to_tell": 3}, "mean_difference": 0.263, "mean_absolute_difference_as_percent_of_the_mean_size": 24.7, "mean_absolute_difference_in_changes_between_members_as_percent_of_their_mean_size": null}}}, {"quantity": "the mean over sites of the formation energy at charge −1, in eV", "methods_and_checks": ["Plane-wave PAW DFT in our DFT code, in periodic amorphous cells of about 72 metal atoms that a learned potential quenched and r²SCAN relaxed. r²SCAN found the structures, and the hybrids are single points there. DD-PBE0 has 1/ε∞ of exact exchange, and HISS is a double range-separated hybrid. Each site is an O that was chosen at random, apart from its cell's others. \"HSE06, relaxed\" is no single point, but has each structure converged again in HSE06. At each charge DFT relaxed starting structures about the site. Where a first round of those gave a form of the wanted sort, with an even number of electrons, a learned potential proposed more. The lowest form of that sort was taken, which needn't be the lowest in the cell. Where hops were searched, it then settled, step by step, into any lower minimum that it reaches with its charge kept, either over less than 0.2 eV or, if that minimum is no hop away, by a way no higher than its lowest hop. The film wasn't annealed about it. At +1 it's the ion F⁻ at the chosen O's site, or within 2.5 Å of it. At −1, r²SCAN searched for a form that traps two further electrons on metals, of which one lies within 4.2 Å of that site or of the ion. Where there is none, or the level (+1/−1) lies over the conduction edge, it's a shallow donor as far as this search shows, and any such trap is at most metastable. Its starts had the ion at or beside its site, so that form and level are for an ion that has had no time to diffuse away. Parting into a neutral vacancy and a distant ion is often lower, and is estimated apart, where both were calculated. That adds the vacancy's formation energy to that of the added ion that is its cell's lowest in r²SCAN, with no interaction or barrier. Charge 0 wasn't searched, since all three traps of one electron that we tested gave it to the band in a larger cell. A formation energy has the Fermi level at the same method's conduction edge, counts F from ½F₂ and O from ½O₂ at rest, and has Kumagai and Oba's correction for a charge's images. A level (q/q′) is the Fermi level at which those charges' lowest forms tie. Unless they say otherwise, levels are counted from the same method's conduction edge in the perfect cell, with its atoms at rest, so a positive one is in the band. The valence edge is that cell's highest filled level, and a level under it means that the holes would rather be in the band. Two charges' forms may lie at different places, and what is calculated from both then includes the energy of that move. A site that has no such form, as one that traps nothing, has no value. Two sites that lead to one form count once. The methods share their sites, so they can agree on a difference that is only the sites' scatter. At 30 sites of ten such defects in three compositions, r²SCAN's search was repeated with up to twice the starts and other random shakes. Of their 55 forms, 51 kept their energy within 0.05 eV. The other four differed by 0.3 to 0.5 eV (20 to 35% of r²SCAN's mean gap), two each way, so a search can miss a lower form. The two that fell were among the five traps beside F or Cl, so the level (+1/−1) may well be too high, there by 0.15 eV. In cells four times as large, relaxed again in r²SCAN at the lower cutoff and with no new search, 55 formation energies moved by 0.13 eV, and 39 levels by 0.12 (root mean squares; both about 9% of that gap). Those of charged added O, of two holes and of two trapped electrons moved by up to 0.5. At the same structures, 16 r²SCAN levels differed in VASP by 0.04 eV, and 47 formation energies by 0.08 (root mean squares; 3 and 6% of that gap). From each method's conduction edge, 27 two-electron levels of added O, and of N, F or Cl in an O's place, lay on average 0.60 eV higher in r²SCAN than in the RPA with G₀W₀'s edge, and 0.42 higher in HSE06 (20 and 14% of G₀W₀'s gap). DD-PBE0's and HISS's differed from the RPA's by 2 and 4% of it (root mean squares). No energy or level of this defect in an amorphous film was compared with a measurement, so those and their trends with composition are unchecked. In crystals, the enthalpies of making ZnF₂ and GaF₃ from their metals' oxides and F₂, with O₂ given off, were compared with measured ones, at 298 K and with r²SCAN's harmonic modes. HSE06's were 2.5% off (0.05 eV for each F; a root mean square), within our bar of 0.2 eV, r²SCAN's and DD-PBE0's 3%, and HISS's 6%. In crystalline In₂O₃ and ZnO, r²SCAN's search found no form that traps further electrons. That agrees with measured films of In₂O₃ and (Mg,Zn)O, in which F is a shallow donor, though most of their F gives no carrier. HSE06's gap of amorphous InGaZnO₄ is 21% under measured ones, and DD-PBE0's and HISS's are 8 to 9% over."], "members": [{"member": "cooled at 3 K/ps", "note": "Over 15 of 16 sites, with a standard error of about 0.15. At 1 of the 16 sites r²SCAN found no trap for further electrons at the defect. At 6 of the 15 the trap is shallow in r²SCAN, and a larger cell may not hold it. Hops were searched at 16 sites, which lets a form settle lower.", "r²SCAN": 0.84, "HSE06": 0.68, "DD-PBE0": 0.29, "HISS": 0.47, "HSE06, relaxed": 0.65}, {"member": "cooled at 10 K/ps", "note": "Over 30 of 32 sites, with a standard error of about 0.13. At 1 of the 32 sites r²SCAN found no trap for further electrons at the defect. At 19 of the 30 the trap is shallow in r²SCAN, and a larger cell may not hold it. Hops were searched at 32 sites, which lets a form settle lower.", "r²SCAN": 0.86, "HSE06": 0.74, "DD-PBE0": 0.36, "HISS": 0.58, "HSE06, relaxed": 0.7}, {"member": "cooled at 270 K/ps", "note": "Over 15 of 16 sites, with a standard error of about 0.13. At 11 of the 15 the trap is shallow in r²SCAN, and a larger cell may not hold it. Hops were searched at 16 sites, which lets a form settle lower.", "r²SCAN": 0.56, "HSE06": 0.4, "DD-PBE0": 0.02, "HISS": 0.25, "HSE06, relaxed": 0.36}], "agreement": {"margin": 0.21, "all methods": {"on_each_member's_sign": {"agree": 2, "disagree": 0, "too_close_to_tell": 1}, "on_each_pair's_order": {"agree": 2, "disagree": 0, "too_close_to_tell": 1}}, "HSE06 against r²SCAN": {"on_each_member's_sign": {"agree": 3, "disagree": 0}, "on_each_pair's_order": {"agree": 2, "disagree": 0, "too_close_to_tell": 1}, "mean_difference": -0.147, "mean_absolute_difference_as_percent_of_the_mean_size": 19.5, "mean_absolute_difference_in_changes_between_members_as_percent_of_their_mean_size": null}, "DD-PBE0 against r²SCAN": {"on_each_member's_sign": {"agree": 2, "disagree": 0, "too_close_to_tell": 1}, "on_each_pair's_order": {"agree": 2, "disagree": 0, "too_close_to_tell": 1}, "mean_difference": -0.53, "mean_absolute_difference_as_percent_of_the_mean_size": 70.4, "mean_absolute_difference_in_changes_between_members_as_percent_of_their_mean_size": null}, "HISS against r²SCAN": {"on_each_member's_sign": {"agree": 3, "disagree": 0}, "on_each_pair's_order": {"agree": 2, "disagree": 0, "too_close_to_tell": 1}, "mean_difference": -0.32, "mean_absolute_difference_as_percent_of_the_mean_size": 42.5, "mean_absolute_difference_in_changes_between_members_as_percent_of_their_mean_size": null}, "HSE06, relaxed against r²SCAN": {"on_each_member's_sign": {"agree": 3, "disagree": 0}, "on_each_pair's_order": {"agree": 2, "disagree": 0, "too_close_to_tell": 1}, "mean_difference": -0.183, "mean_absolute_difference_as_percent_of_the_mean_size": 24.3, "mean_absolute_difference_in_changes_between_members_as_percent_of_their_mean_size": null}}}, {"quantity": "the mean over sites of the Fermi level at which the ion at charge +1 would take two electrons and part into a neutral vacancy and a distant ion, from the conduction edge, in eV", "methods_and_checks": ["Plane-wave PAW DFT in our DFT code, in periodic amorphous cells of about 72 metal atoms that a learned potential quenched and r²SCAN relaxed. r²SCAN found the structures, and the hybrids are single points there. DD-PBE0 has 1/ε∞ of exact exchange, and HISS is a double range-separated hybrid. Each site is an O that was chosen at random, apart from its cell's others. \"HSE06, relaxed\" is no single point, but has each structure converged again in HSE06. At each charge DFT relaxed starting structures about the site. Where a first round of those gave a form of the wanted sort, with an even number of electrons, a learned potential proposed more. The lowest form of that sort was taken, which needn't be the lowest in the cell. Where hops were searched, it then settled, step by step, into any lower minimum that it reaches with its charge kept, either over less than 0.2 eV or, if that minimum is no hop away, by a way no higher than its lowest hop. The film wasn't annealed about it. At +1 it's the ion F⁻ at the chosen O's site, or within 2.5 Å of it. At −1, r²SCAN searched for a form that traps two further electrons on metals, of which one lies within 4.2 Å of that site or of the ion. Where there is none, or the level (+1/−1) lies over the conduction edge, it's a shallow donor as far as this search shows, and any such trap is at most metastable. Its starts had the ion at or beside its site, so that form and level are for an ion that has had no time to diffuse away. Parting into a neutral vacancy and a distant ion is often lower, and is estimated apart, where both were calculated. That adds the vacancy's formation energy to that of the added ion that is its cell's lowest in r²SCAN, with no interaction or barrier. Charge 0 wasn't searched, since all three traps of one electron that we tested gave it to the band in a larger cell. A formation energy has the Fermi level at the same method's conduction edge, counts F from ½F₂ and O from ½O₂ at rest, and has Kumagai and Oba's correction for a charge's images. A level (q/q′) is the Fermi level at which those charges' lowest forms tie. Unless they say otherwise, levels are counted from the same method's conduction edge in the perfect cell, with its atoms at rest, so a positive one is in the band. The valence edge is that cell's highest filled level, and a level under it means that the holes would rather be in the band. Two charges' forms may lie at different places, and what is calculated from both then includes the energy of that move. A site that has no such form, as one that traps nothing, has no value. Two sites that lead to one form count once. The methods share their sites, so they can agree on a difference that is only the sites' scatter. At 30 sites of ten such defects in three compositions, r²SCAN's search was repeated with up to twice the starts and other random shakes. Of their 55 forms, 51 kept their energy within 0.05 eV. The other four differed by 0.3 to 0.5 eV (20 to 35% of r²SCAN's mean gap), two each way, so a search can miss a lower form. The two that fell were among the five traps beside F or Cl, so the level (+1/−1) may well be too high, there by 0.15 eV. In cells four times as large, relaxed again in r²SCAN at the lower cutoff and with no new search, 55 formation energies moved by 0.13 eV, and 39 levels by 0.12 (root mean squares; both about 9% of that gap). Those of charged added O, of two holes and of two trapped electrons moved by up to 0.5. At the same structures, 16 r²SCAN levels differed in VASP by 0.04 eV, and 47 formation energies by 0.08 (root mean squares; 3 and 6% of that gap). From each method's conduction edge, 27 two-electron levels of added O, and of N, F or Cl in an O's place, lay on average 0.60 eV higher in r²SCAN than in the RPA with G₀W₀'s edge, and 0.42 higher in HSE06 (20 and 14% of G₀W₀'s gap). DD-PBE0's and HISS's differed from the RPA's by 2 and 4% of it (root mean squares). No energy or level of this defect in an amorphous film was compared with a measurement, so those and their trends with composition are unchecked. In crystals, the enthalpies of making ZnF₂ and GaF₃ from their metals' oxides and F₂, with O₂ given off, were compared with measured ones, at 298 K and with r²SCAN's harmonic modes. HSE06's were 2.5% off (0.05 eV for each F; a root mean square), within our bar of 0.2 eV, r²SCAN's and DD-PBE0's 3%, and HISS's 6%. In crystalline In₂O₃ and ZnO, r²SCAN's search found no form that traps further electrons. That agrees with measured films of In₂O₃ and (Mg,Zn)O, in which F is a shallow donor, though most of their F gives no carrier. HSE06's gap of amorphous InGaZnO₄ is 21% under measured ones, and DD-PBE0's and HISS's are 8 to 9% over."], "members": [{"member": "cooled at 3 K/ps", "note": "Over 16 of 16 sites, with a standard error of about 0.05. At 2 of the 16 the vacancy is shallow in r²SCAN. Hops were searched at 16 sites, which lets a form settle lower.", "r²SCAN": 0.8, "HSE06": 0.63, "DD-PBE0": 0.24, "HISS": 0.35, "HSE06, relaxed": 0.59}, {"member": "cooled at 10 K/ps", "note": "Over 29 of 32 sites, with a standard error of about 0.04. At 4 of the 29 the vacancy is shallow in r²SCAN. Hops were searched at 32 sites, which lets a form settle lower.", "r²SCAN": 0.77, "HSE06": 0.57, "DD-PBE0": 0.18, "HISS": 0.27, "HSE06, relaxed": 0.53}, {"member": "cooled at 270 K/ps", "note": "Over 9 of 16 sites, with a standard error of about 0.07. Those that have it needn't be typical. Hops were searched at 16 sites, which lets a form settle lower.", "r²SCAN": 0.68, "HSE06": 0.51, "DD-PBE0": 0.12, "HISS": 0.26, "HSE06, relaxed": 0.47}], "agreement": {"margin": 0.1, "all methods": {"on_each_member's_sign": {"agree": 3, "disagree": 0}, "on_each_pair's_order": {"agree": 0, "disagree": 0, "too_close_to_tell": 3}}, "HSE06 against r²SCAN": {"on_each_member's_sign": {"agree": 3, "disagree": 0}, "on_each_pair's_order": {"agree": 1, "disagree": 0, "too_close_to_tell": 2}, "mean_difference": -0.18, "mean_absolute_difference_as_percent_of_the_mean_size": 24.0, "mean_absolute_difference_in_changes_between_members_as_percent_of_their_mean_size": null}, "DD-PBE0 against r²SCAN": {"on_each_member's_sign": {"agree": 3, "disagree": 0}, "on_each_pair's_order": {"agree": 1, "disagree": 0, "too_close_to_tell": 2}, "mean_difference": -0.57, "mean_absolute_difference_as_percent_of_the_mean_size": 76.0, "mean_absolute_difference_in_changes_between_members_as_percent_of_their_mean_size": null}, "HISS against r²SCAN": {"on_each_member's_sign": {"agree": 3, "disagree": 0}, "on_each_pair's_order": {"agree": 0, "disagree": 0, "too_close_to_tell": 3}, "mean_difference": -0.457, "mean_absolute_difference_as_percent_of_the_mean_size": 60.9, "mean_absolute_difference_in_changes_between_members_as_percent_of_their_mean_size": null}, "HSE06, relaxed against r²SCAN": {"on_each_member's_sign": {"agree": 3, "disagree": 0}, "on_each_pair's_order": {"agree": 1, "disagree": 0, "too_close_to_tell": 2}, "mean_difference": -0.22, "mean_absolute_difference_as_percent_of_the_mean_size": 29.3, "mean_absolute_difference_in_changes_between_members_as_percent_of_their_mean_size": null}}}, {"quantity": "the mean over sites of the energy of filling the same site's vacancy from ½F₂, from charge 0 to +1, with electrons at the conduction edge, in eV", "methods_and_checks": ["Plane-wave PAW DFT in our DFT code, in periodic amorphous cells of about 72 metal atoms that a learned potential quenched and r²SCAN relaxed. r²SCAN found the structures, and the hybrids are single points there. DD-PBE0 has 1/ε∞ of exact exchange, and HISS is a double range-separated hybrid. Each site is an O that was chosen at random, apart from its cell's others. \"HSE06, relaxed\" is no single point, but has each structure converged again in HSE06. At each charge DFT relaxed starting structures about the site. Where a first round of those gave a form of the wanted sort, with an even number of electrons, a learned potential proposed more. The lowest form of that sort was taken, which needn't be the lowest in the cell. Where hops were searched, it then settled, step by step, into any lower minimum that it reaches with its charge kept, either over less than 0.2 eV or, if that minimum is no hop away, by a way no higher than its lowest hop. The film wasn't annealed about it. At +1 it's the ion F⁻ at the chosen O's site, or within 2.5 Å of it. At −1, r²SCAN searched for a form that traps two further electrons on metals, of which one lies within 4.2 Å of that site or of the ion. Where there is none, or the level (+1/−1) lies over the conduction edge, it's a shallow donor as far as this search shows, and any such trap is at most metastable. Its starts had the ion at or beside its site, so that form and level are for an ion that has had no time to diffuse away. Parting into a neutral vacancy and a distant ion is often lower, and is estimated apart, where both were calculated. That adds the vacancy's formation energy to that of the added ion that is its cell's lowest in r²SCAN, with no interaction or barrier. Charge 0 wasn't searched, since all three traps of one electron that we tested gave it to the band in a larger cell. A formation energy has the Fermi level at the same method's conduction edge, counts F from ½F₂ and O from ½O₂ at rest, and has Kumagai and Oba's correction for a charge's images. A level (q/q′) is the Fermi level at which those charges' lowest forms tie. Unless they say otherwise, levels are counted from the same method's conduction edge in the perfect cell, with its atoms at rest, so a positive one is in the band. The valence edge is that cell's highest filled level, and a level under it means that the holes would rather be in the band. Two charges' forms may lie at different places, and what is calculated from both then includes the energy of that move. A site that has no such form, as one that traps nothing, has no value. Two sites that lead to one form count once. The methods share their sites, so they can agree on a difference that is only the sites' scatter. At 30 sites of ten such defects in three compositions, r²SCAN's search was repeated with up to twice the starts and other random shakes. Of their 55 forms, 51 kept their energy within 0.05 eV. The other four differed by 0.3 to 0.5 eV (20 to 35% of r²SCAN's mean gap), two each way, so a search can miss a lower form. The two that fell were among the five traps beside F or Cl, so the level (+1/−1) may well be too high, there by 0.15 eV. In cells four times as large, relaxed again in r²SCAN at the lower cutoff and with no new search, 55 formation energies moved by 0.13 eV, and 39 levels by 0.12 (root mean squares; both about 9% of that gap). Those of charged added O, of two holes and of two trapped electrons moved by up to 0.5. At the same structures, 16 r²SCAN levels differed in VASP by 0.04 eV, and 47 formation energies by 0.08 (root mean squares; 3 and 6% of that gap). From each method's conduction edge, 27 two-electron levels of added O, and of N, F or Cl in an O's place, lay on average 0.60 eV higher in r²SCAN than in the RPA with G₀W₀'s edge, and 0.42 higher in HSE06 (20 and 14% of G₀W₀'s gap). DD-PBE0's and HISS's differed from the RPA's by 2 and 4% of it (root mean squares). No energy or level of this defect in an amorphous film was compared with a measurement, so those and their trends with composition are unchecked. In crystals, the enthalpies of making ZnF₂ and GaF₃ from their metals' oxides and F₂, with O₂ given off, were compared with measured ones, at 298 K and with r²SCAN's harmonic modes. HSE06's were 2.5% off (0.05 eV for each F; a root mean square), within our bar of 0.2 eV, r²SCAN's and DD-PBE0's 3%, and HISS's 6%. In crystalline In₂O₃ and ZnO, r²SCAN's search found no form that traps further electrons. That agrees with measured films of In₂O₃ and (Mg,Zn)O, in which F is a shallow donor, though most of their F gives no carrier. HSE06's gap of amorphous InGaZnO₄ is 21% under measured ones, and DD-PBE0's and HISS's are 8 to 9% over."], "members": [{"member": "cooled at 3 K/ps", "note": "Over 16 of 16 sites, with a standard error of about 0.11. Hops were searched at 16 sites, which lets a form settle lower.", "r²SCAN": -4.79, "HSE06": -4.39, "DD-PBE0": -4.06, "HISS": -4.47, "HSE06, relaxed": -4.34}, {"member": "cooled at 10 K/ps", "note": "Over 29 of 32 sites, with a standard error of about 0.07. Hops were searched at 32 sites, which lets a form settle lower.", "r²SCAN": -4.9, "HSE06": -4.5, "DD-PBE0": -4.18, "HISS": -4.61, "HSE06, relaxed": -4.46}, {"member": "cooled at 270 K/ps", "note": "Over 9 of 16 sites, with a standard error of about 0.16. Those that have it needn't be typical. Hops were searched at 16 sites, which lets a form settle lower.", "r²SCAN": -4.81, "HSE06": -4.39, "DD-PBE0": -4.06, "HISS": -4.52, "HSE06, relaxed": -4.35}], "agreement": {"margin": 0.22, "all methods": {"on_each_member's_sign": {"agree": 3, "disagree": 0}, "on_each_pair's_order": {"agree": 0, "disagree": 0, "too_close_to_tell": 3}}, "HSE06 against r²SCAN": {"on_each_member's_sign": {"agree": 3, "disagree": 0}, "on_each_pair's_order": {"agree": 0, "disagree": 0, "too_close_to_tell": 3}, "mean_difference": 0.407, "mean_absolute_difference_as_percent_of_the_mean_size": 8.4, "mean_absolute_difference_in_changes_between_members_as_percent_of_their_mean_size": null}, "DD-PBE0 against r²SCAN": {"on_each_member's_sign": {"agree": 3, "disagree": 0}, "on_each_pair's_order": {"agree": 0, "disagree": 0, "too_close_to_tell": 3}, "mean_difference": 0.733, "mean_absolute_difference_as_percent_of_the_mean_size": 15.2, "mean_absolute_difference_in_changes_between_members_as_percent_of_their_mean_size": null}, "HISS against r²SCAN": {"on_each_member's_sign": {"agree": 3, "disagree": 0}, "on_each_pair's_order": {"agree": 0, "disagree": 0, "too_close_to_tell": 3}, "mean_difference": 0.3, "mean_absolute_difference_as_percent_of_the_mean_size": 6.2, "mean_absolute_difference_in_changes_between_members_as_percent_of_their_mean_size": null}, "HSE06, relaxed against r²SCAN": {"on_each_member's_sign": {"agree": 3, "disagree": 0}, "on_each_pair's_order": {"agree": 0, "disagree": 0, "too_close_to_tell": 3}, "mean_difference": 0.45, "mean_absolute_difference_as_percent_of_the_mean_size": 9.3, "mean_absolute_difference_in_changes_between_members_as_percent_of_their_mean_size": null}}}, {"quantity": "the mean over sites of the energy of filling the same site's vacancy from ½F₂, from charge +2 to +1, with electrons at the conduction edge, in eV", "methods_and_checks": ["Plane-wave PAW DFT in our DFT code, in periodic amorphous cells of about 72 metal atoms that a learned potential quenched and r²SCAN relaxed. r²SCAN found the structures, and the hybrids are single points there. DD-PBE0 has 1/ε∞ of exact exchange, and HISS is a double range-separated hybrid. Each site is an O that was chosen at random, apart from its cell's others. \"HSE06, relaxed\" is no single point, but has each structure converged again in HSE06. At each charge DFT relaxed starting structures about the site. Where a first round of those gave a form of the wanted sort, with an even number of electrons, a learned potential proposed more. The lowest form of that sort was taken, which needn't be the lowest in the cell. Where hops were searched, it then settled, step by step, into any lower minimum that it reaches with its charge kept, either over less than 0.2 eV or, if that minimum is no hop away, by a way no higher than its lowest hop. The film wasn't annealed about it. At +1 it's the ion F⁻ at the chosen O's site, or within 2.5 Å of it. At −1, r²SCAN searched for a form that traps two further electrons on metals, of which one lies within 4.2 Å of that site or of the ion. Where there is none, or the level (+1/−1) lies over the conduction edge, it's a shallow donor as far as this search shows, and any such trap is at most metastable. Its starts had the ion at or beside its site, so that form and level are for an ion that has had no time to diffuse away. Parting into a neutral vacancy and a distant ion is often lower, and is estimated apart, where both were calculated. That adds the vacancy's formation energy to that of the added ion that is its cell's lowest in r²SCAN, with no interaction or barrier. Charge 0 wasn't searched, since all three traps of one electron that we tested gave it to the band in a larger cell. A formation energy has the Fermi level at the same method's conduction edge, counts F from ½F₂ and O from ½O₂ at rest, and has Kumagai and Oba's correction for a charge's images. A level (q/q′) is the Fermi level at which those charges' lowest forms tie. Unless they say otherwise, levels are counted from the same method's conduction edge in the perfect cell, with its atoms at rest, so a positive one is in the band. The valence edge is that cell's highest filled level, and a level under it means that the holes would rather be in the band. Two charges' forms may lie at different places, and what is calculated from both then includes the energy of that move. A site that has no such form, as one that traps nothing, has no value. Two sites that lead to one form count once. The methods share their sites, so they can agree on a difference that is only the sites' scatter. At 30 sites of ten such defects in three compositions, r²SCAN's search was repeated with up to twice the starts and other random shakes. Of their 55 forms, 51 kept their energy within 0.05 eV. The other four differed by 0.3 to 0.5 eV (20 to 35% of r²SCAN's mean gap), two each way, so a search can miss a lower form. The two that fell were among the five traps beside F or Cl, so the level (+1/−1) may well be too high, there by 0.15 eV. In cells four times as large, relaxed again in r²SCAN at the lower cutoff and with no new search, 55 formation energies moved by 0.13 eV, and 39 levels by 0.12 (root mean squares; both about 9% of that gap). Those of charged added O, of two holes and of two trapped electrons moved by up to 0.5. At the same structures, 16 r²SCAN levels differed in VASP by 0.04 eV, and 47 formation energies by 0.08 (root mean squares; 3 and 6% of that gap). From each method's conduction edge, 27 two-electron levels of added O, and of N, F or Cl in an O's place, lay on average 0.60 eV higher in r²SCAN than in the RPA with G₀W₀'s edge, and 0.42 higher in HSE06 (20 and 14% of G₀W₀'s gap). DD-PBE0's and HISS's differed from the RPA's by 2 and 4% of it (root mean squares). No energy or level of this defect in an amorphous film was compared with a measurement, so those and their trends with composition are unchecked. In crystals, the enthalpies of making ZnF₂ and GaF₃ from their metals' oxides and F₂, with O₂ given off, were compared with measured ones, at 298 K and with r²SCAN's harmonic modes. HSE06's were 2.5% off (0.05 eV for each F; a root mean square), within our bar of 0.2 eV, r²SCAN's and DD-PBE0's 3%, and HISS's 6%. In crystalline In₂O₃ and ZnO, r²SCAN's search found no form that traps further electrons. That agrees with measured films of In₂O₃ and (Mg,Zn)O, in which F is a shallow donor, though most of their F gives no carrier. HSE06's gap of amorphous InGaZnO₄ is 21% under measured ones, and DD-PBE0's and HISS's are 8 to 9% over."], "members": [{"member": "cooled at 3 K/ps", "note": "Over 14 of 16 sites, with a standard error of about 0.18. Hops were searched at 16 sites, which lets a form settle lower.", "r²SCAN": -4.66, "HSE06": -4.66, "DD-PBE0": -5.12, "HISS": -5.39, "HSE06, relaxed": -4.68}, {"member": "cooled at 10 K/ps", "note": "Over 28 of 32 sites, with a standard error of about 0.08. Hops were searched at 32 sites, which lets a form settle lower.", "r²SCAN": -4.56, "HSE06": -4.58, "DD-PBE0": -5.04, "HISS": -5.32, "HSE06, relaxed": -4.6}, {"member": "cooled at 270 K/ps", "note": "Over 9 of 16 sites, with a standard error of about 0.21. Those that have it needn't be typical. Hops were searched at 16 sites, which lets a form settle lower.", "r²SCAN": -4.57, "HSE06": -4.58, "DD-PBE0": -5.05, "HISS": -5.27, "HSE06, relaxed": -4.6}], "agreement": {"margin": 0.3, "all methods": {"on_each_member's_sign": {"agree": 3, "disagree": 0}, "on_each_pair's_order": {"agree": 0, "disagree": 0, "too_close_to_tell": 3}}, "HSE06 against r²SCAN": {"on_each_member's_sign": {"agree": 3, "disagree": 0}, "on_each_pair's_order": {"agree": 0, "disagree": 0, "too_close_to_tell": 3}, "mean_difference": -0.01, "mean_absolute_difference_as_percent_of_the_mean_size": 0.2, "mean_absolute_difference_in_changes_between_members_as_percent_of_their_mean_size": null}, "DD-PBE0 against r²SCAN": {"on_each_member's_sign": {"agree": 3, "disagree": 0}, "on_each_pair's_order": {"agree": 0, "disagree": 0, "too_close_to_tell": 3}, "mean_difference": -0.473, "mean_absolute_difference_as_percent_of_the_mean_size": 10.3, "mean_absolute_difference_in_changes_between_members_as_percent_of_their_mean_size": null}, "HISS against r²SCAN": {"on_each_member's_sign": {"agree": 3, "disagree": 0}, "on_each_pair's_order": {"agree": 0, "disagree": 0, "too_close_to_tell": 3}, "mean_difference": -0.73, "mean_absolute_difference_as_percent_of_the_mean_size": 15.9, "mean_absolute_difference_in_changes_between_members_as_percent_of_their_mean_size": null}, "HSE06, relaxed against r²SCAN": {"on_each_member's_sign": {"agree": 3, "disagree": 0}, "on_each_pair's_order": {"agree": 0, "disagree": 0, "too_close_to_tell": 3}, "mean_difference": -0.03, "mean_absolute_difference_as_percent_of_the_mean_size": 0.7, "mean_absolute_difference_in_changes_between_members_as_percent_of_their_mean_size": null}}}]}